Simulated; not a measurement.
{"formula": "LiScSiO4", "space_group": "Pnma", "property": "Seebeck coefficient against doping and temperature", "of": {"carriers": "electrons"}, "method": {"name": "Boltzmann equation at a constant relaxation time, on HSE06's bands with spin–orbit coupling, as our own script fitted them to its levels and r²SCAN's", "program": "The DFT code and BoltzTraP2 26.3.1", "known_error": "In our only tests with gaps over 1 eV in r²SCAN, on three oxides and TiCoSb, whose gaps reach 2.2 eV, it fell short of all 14 measured coefficients, typically by a third. Our checks add no k-points between the lines that a note describes, so a value can occasionally be off by several times what they show, above all where many bands cross near an edge, as in a supercell."}, "notes": ["Each mass is that of one parabolic band with as many electrons and the same conductivity or Seebeck coefficient.", "The values without an axis are for grains of all orientations side by side.", "While one sign of carrier conducts, the coefficient depends on how the relaxation time changes with energy, and not on its length. The second set of values has scattering in proportion to the density of states, which in doped crystals missed measurements by more, nearly always falling short, and sometimes had the wrong sign.", "Doping only moves the Fermi level in the static crystal's bands, which is crude at 10²¹ per cm³. Phonon drag and polarons are left out, and whether the crystal can be so doped or so heated isn't calculated.", "The remaining notes are on the crystal's structure and ground state.", "The gap in r²SCAN is typically 20 to 30% too narrow, by our tests."], "structure": {"cell": {"a": 10.414, "b": 5.97, "c": 4.807}, "sites": [["Li", "4a", 0, 0, 0], ["Sc", "4c", 0.2256, 0.25, 0.4924], ["Si", "4c", 0.4094, 0.25, 0.9314], ["O", "4c", 0.0528, 0.25, 0.699], ["O", "4c", 0.4004, 0.25, 0.2646], ["O", "8d", 0.1679, 0.5393, 0.2824]], "relaxed_in": "r²SCAN", "starting_structure": "a measured one from the Crystallography Open Database"}, "values": {"net_doping_per_cm3": [1e+18, 1e+19, 1e+20, 1e+21], "seebeck_coefficient_microvolt_per_K": {"300 K": [-571, -375, -195, -99], "600 K": [-719, -522, -330, -173], "900 K": [-796, -597, -401, -218]}, "seebeck_coefficient_with_scattering_by_density_of_states_microvolt_per_K": {"300 K": [-497, -300, -116, -3], "600 K": [-608, -410, -217, -63], "900 K": [-685, -487, -291, -118]}, "seebeck_coefficient_by_axis_microvolt_per_K": {"a": {"300 K": [-555, -358, -176, null], "600 K": [-691, -493, -301, -150], "900 K": [-774, -576, -380, -202]}, "b": {"300 K": [-588, -391, -212, -112], "600 K": [-741, -543, -351, -186], "900 K": [-810, -611, -415, -228]}, "c": {"300 K": [-558, -362, -179, -77], "600 K": [-692, -494, -303, -150], "900 K": [-773, -575, -379, -201]}}, "conductivity_over_relaxation_time_1e18_per_ohm_m_s": {"300 K": [0.014, 0.14, 1.2, 8.4], "600 K": [0.0092, 0.092, 0.89, 7.4], "900 K": [0.007, 0.07, 0.69, 6.3]}, "conductivity_over_relaxation_time_by_axis_1e18_per_ohm_m_s": {"a": {"300 K": [0.011, 0.11, 1.0, null], "600 K": [0.0064, 0.064, 0.61, 4.4], "900 K": [0.0043, 0.043, 0.42, 3.6]}, "b": {"300 K": [0.019, 0.19, 1.8, 15], "600 K": [0.016, 0.16, 1.5, 14], "900 K": [0.013, 0.13, 1.3, 12]}, "c": {"300 K": [0.01, 0.099, 0.89, 4.7], "600 K": [0.0057, 0.057, 0.54, 4.0], "900 K": [0.0039, 0.039, 0.38, 3.2]}}, "fermi_level_above_the_conduction_band_bottom_eV": {"300 K": [-0.11, -0.05, 0.02, 0.13], "600 K": [-0.29, -0.17, -0.05, 0.09], "900 K": [-0.51, -0.33, -0.15, 0.04]}, "conductivity_mass_in_electron_masses": {"300 K": [2.1, 2.1, 2.3, 3.4], "600 K": [3.0, 3.1, 3.2, 3.8], "900 K": [4.0, 4.0, 4.1, 4.5]}, "seebeck_mass_in_electron_masses": {"300 K": [1.8, 1.8, 2.0, 3.6], "600 K": [2.9, 2.9, 3.0, 3.8], "900 K": [3.5, 3.5, 3.5, 3.7]}, "highest_power_factor_over_relaxation_time_1e10_W_per_m_K2_s": {"300 K": 8.2, "600 K": 22, "900 K": 30}, "doping_at_that_power_factor_per_cm3": {"300 K": 1e+21, "600 K": 1e+21, "900 K": 1e+21}, "seebeck_coefficient_at_that_power_factor_microvolt_per_K": {"300 K": -99, "600 K": -173, "900 K": -218}, "with_a_coefficient_of_at_least_100_microvolt_per_K": {"highest_power_factor_over_relaxation_time_1e10_W_per_m_K2_s": {"300 K": 8.0}, "doping_at_that_power_factor_per_cm3": {"300 K": 9e+20}, "seebeck_coefficient_at_that_power_factor_microvolt_per_K": {"300 K": -101}}, "gap_of_these_bands_eV": 6.65}, "ground_state": {"method": "r²SCAN", "program": "dft", "energy_above_hull_meV_per_atom": 0, "magnetic_order": "none"}, "notes_on_the_results": {"notes": ["The bands are r²SCAN's, corrected by a fit to HSE06's own levels at 38 k-points. Near the edges the fit misses a point that is left out of it by about 2 meV, on average.", "The bands have a gap of 6.65 eV, against a gap of 5.29 eV in r²SCAN with spin–orbit coupling.", "Within 0.3 eV of their bottom, the conduction bands have minima at Γ (one valley), at the zone-boundary point k = (0, 0, 0.5) (one valley, 0.16 eV higher) and at the zone-boundary point k = (0.5, 0, 0.5) (one valley, 0.29 eV higher). Here k is in the reciprocal axes of the conventional cell. Valleys with a barrier of under 15 meV between them count as one. Where two bands cross, the interpolation can make the crossing look like a valley.", "The sums count the calculated bands' states within 1.2 eV of the band edges, with BoltzTraP2's limit on the Fermi function's argument (fd._FD_XMAX) set to 60. For the second set, our script finds the mean squared velocity at each energy in bins of 0.005 meV, on up to eight randomly shifted k-meshes.", "BoltzTraP2 interpolated the bands from 450 k-points that symmetry leaves distinct, and misses further points near the edges by about 1 meV. The crystal's lattice planes lie up to 10.4 Å apart, so each k-point near a band edge was put on a line of 16 across the zone, at right angles to those planes. As a check, the sums were repeated with lines of half as many, and with a Fourier series that is smoother from one line to the next, each time with other random shifts. That changes the given tables of Seebeck coefficients and conductivities by 4% or less, with a coefficient's size taken as at least 86 μV/K and at most 500. Any that it changes by over 5%, or doesn't give, is null, as is an axis's coefficient wherever its conductivity is. So is any mass or power factor that rests on one, or itself changes by over 10%, or whose best doping isn't settled.", "The highest power factor is sought among the dopings of 10¹⁷ to 10²¹ per cm³ that give the coefficient the carriers' own sign, and leave the Fermi level within 0.5 eV of the gap. At 300, 600 and 900 K it is still rising at one of those limits. At 300 K its coefficient is under 100 μV/K in size, so the carriers' own conduction of heat would leave a poor thermoelectric."]}, "run_times": {"this_property": ["r²SCAN+SOC single point with band energies, 5 runs (28 atoms, 36 k-points): from 18 s (bands at 4 k-points) to 50 s (bands at 50 k-points) on 16 vCPUs (Intel Xeon), summing to 3.1 min.", "Gaussian-process model of a hybrid's correction to the bands, 3 runs: 1 s each on 4 vCPUs (AMD EPYC), summing to 3 s.", "HSE06+SOC single point with band energies, 3 runs (28 atoms, 18 k-points, light settings): from 2.0 min (bands at 9 k-points) to 3.6 min (bands at 12 k-points) on 32 vCPUs (Intel Xeon), summing to 7.9 min.", "r²SCAN+SOC single point with band energies, 5 runs (28 atoms, 36 k-points): from 48 s to 2.1 min (both of those: bands at 70 k-points) on 16 vCPUs (Intel Xeon), summing to 6.5 min.", "BoltzTraP2, band interpolation and Boltzmann transport, 3 runs (28 atoms, 26 bands): from 32 s (250 irreducible k-points) to 43 s (450 irreducible k-points) on 4 vCPUs (AMD EPYC), summing to 1.8 min.", "BoltzTraP2, band interpolation and search for valleys (28 atoms, 26 bands, 108 irreducible k-points): 2 s on 4 vCPUs (AMD EPYC).", "Together these used 6.9 vCPU-hours."]}}